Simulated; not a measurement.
{"formula": "Tl2CrZr2Se6", "space_group": "C2/m", "property": "relaxed structure and formation energy", "method": {"name": "r²SCAN+rVV10", "program": "our DFT code"}, "notes": ["A learned potential took the relaxation's first steps, and DFT finished it. No distortion of lower symmetry was looked for, except any that an order of spins or orbitals brings, so the crystal may be unstable against one.", "The values with spin–orbit coupling rest on a further run, with no atom moved and the spins started along c. All the others leave it out. In our tests on six compounds, our DFT code and VASP differed by 0.01 eV per atom on average in the coupling's effect on the formation energy.", "The hull is built from a list of measured and predicted phases of these elements, in the same method. Most of those were relaxed by a learned potential and then loosely by DFT, which in a few left the potential's cell as it was.", "In our tests the cohesive energies of 22 transition metals missed by 0.4 eV per atom on average, and a compound carries its elements' errors in proportion.", "Without spin–orbit coupling, which lowers free atoms of Tl, Pb, Bi and Po, the cohesive energy is too high.", "A label such as Se1 counts that element's sites, in the structure's order.", "Our list of phases has no other structure of this formula, so none was compared.", "Its gap is called direct or indirect in the zone of the magnetic cell, which is twice as large as the crystal's primitive cell and folds its bands.", "r²SCAN+rVV10 can choose the wrong magnetic order, or give one to a crystal that really has none."], "caution": "Some of these results are doubtful; see the notes after them.", "structure": {"cell": {"a": 6.609, "b": 11.465, "c": 8.077, "beta": 105.85}, "sites": [["Tl", "4g", 0, 0.1669, 0], ["Cr", "2c", 0, 0, 0.5], ["Zr", "4h", 0, 0.3283, 0.5], ["Se", "4i", 0.2603, 0, 0.311], ["Se", "8j", 0.2384, 0.1633, 0.7006]], "relaxed_in": "r²SCAN+rVV10", "before_relaxation": {"source": "a calculated one from the Alexandria database", "space_group": "C2/m", "cell": {"a": 6.587, "b": 11.394, "c": 8.306, "beta": 106.02}, "sites": [["Tl", "4g", 0, 0.1712, 0], ["Cr", "2c", 0, 0, 0.5], ["Zr", "4h", 0, 0.3303, 0.5], ["Se", "4i", 0.2527, 0, 0.3089], ["Se", "8j", 0.2317, 0.1593, 0.6956]]}}, "values": {"formation_energy_eV_per_atom": -1.112, "energy_above_hull_meV_per_atom": 26, "cohesive_energy_eV_per_atom": 4.44, "band_gap_eV": 0.09, "gap_is_direct": false, "least_direct_gap_eV": 0.23, "density_g_per_cm3": 6.3, "volume_Å3_per_atom": 26.76, "magnetic_order": "antiferromagnetic", "kind_of_order_is_decided_in_this_method": true, "net_moment_μB_per_formula_unit": 0.0, "formation_energy_with_spin_orbit_eV_per_atom": -1.085, "band_gap_with_spin_orbit_eV": 0.08, "dimensions_of_bonding": 3, "is_polar": false, "nearest_neighbours_Å": {"Cr–Se": 2.59, "Zr–Se": 2.67, "Tl–Se": 3.22}, "neighbours": {"Tl": "6 Se (2 at 3.22, 2 at 3.23 and 2 at 3.25 Å)", "Cr": "6 Se (2 at 2.59 and 4 at 2.69 Å) [CrSe₆ octahedron]", "Zr": "6 Se (2 at 2.67, 2 at 2.70 and 2 at 2.72 Å) [ZrSe₆ octahedron]", "Se1": "1 Cr at 2.59 Å, 2 Zr at 2.72 Å and 2 Tl at 3.25 Å", "Se2": "2 Zr at 2.67 and 2.70 Å, 1 Cr at 2.69 Å and 2 Tl at 3.22 and 3.23 Å"}, "shortest_distances_of_other_pairs_Å": {"Zr–Zr": 3.76, "Cr–Zr": 3.76, "Tl–Tl": 3.81}, "lowest_mixture_of_other_formulas": [{"formula": "TlZrSe2", "space_group": "P-3m1", "share_of_atoms": 0.364, "formation_energy_eV_per_atom": -1.217, "structure_is_from": "Alexandria"}, {"formula": "TlCr3Se5", "space_group": "C2/m", "share_of_atoms": 0.273, "formation_energy_eV_per_atom": -0.804, "structure_is_from": "the Materials Project"}, {"formula": "ZrSe2", "space_group": "P-3m1", "share_of_atoms": 0.182, "formation_energy_eV_per_atom": -1.57, "structure_is_from": "the Materials Project"}, {"formula": "Tl2ZrSe3", "space_group": "P2_1/m", "share_of_atoms": 0.182, "formation_energy_eV_per_atom": -1.051, "structure_is_by_analogy": true}], "energy_above_that_mixture_meV_per_atom": 26}, "notes_on_the_results": {"notes": ["Through its 6 Se, Tl shares edges with 3 Tl, 2 Cr and 4 Zr, and corners with 2 Cr and 4 Zr. Through its 6 Se, Cr shares edges with 4 Tl and 6 Zr, and corners with 4 Tl. Through its 6 Se, Zr shares edges with 4 Tl, 3 Cr and 3 Zr, and corners with 4 Tl.", "The formation energy is relative to hcp Tl, antiferromagnetic bcc Cr, ω-Zr (lower in r²SCAN+rVV10 than its usual form) and trigonal Se.", "Spin–orbit coupling changes the gap by at most a third, and on average narrows the direct gaps by under a third of the least one, so the bands are taken not to be inverted by it. Its band edges weren't searched for again with spin–orbit coupling, so its gap with that may be too wide.", "Calculated moments can open a gap as narrow as this crystal's in one that is really a metal, as r²SCAN's do in TaSe₂, though a real gap may also be wider."], "on_the_method": {"known_error": "On compounds with a large volume per atom in our tests, it missed measured formation enthalpies by 0.06 eV per atom and volumes by 1.7% on average. Its competing phases and elements may have used any of our builds. Put on one zero, their energies agreed within 0.13 meV per atom in nine of ten, but about one magnetic run in fifty ended in another state."}}, "run_times": {"relaxation_and_ground_state": ["The learned potential PET-OMat, first guess at the structure, which DFT may not use (11 atoms): 6 s on 4 vCPUs (AMD EPYC).", "Our DFT code, r²SCAN+rVV10 single point (11 atoms, 32 k-points, spin-polarised): 29 s on 4 vCPUs (Intel Xeon).", "Our DFT code, r²SCAN+rVV10 single point, 9 runs (spin-polarised, light settings): from 11 s (11 atoms, 160 k-points) to 55 s (22 atoms, 90 k-points) on 16 vCPUs, summing to 3.9 min.", "Our DFT code, r²SCAN+rVV10 relaxation, 4 runs (spin-polarised): from 30 s (11 atoms, 288 k-points, 2 steps) to 1.9 min (22 atoms, 192 k-points, 6 steps) on 16 vCPUs, summing to 4.7 min.", "Our DFT code, r²SCAN+rVV10 single point with band energies, 4 runs (22 atoms, spin-polarised): from 27 s (30 k-points, bands at 12 k-points) to 2.1 min (192 k-points, bands at 57 k-points) on 16 vCPUs, summing to 5.8 min.", "Our DFT code, r²SCAN+rVV10+SOC single point with band energies (22 atoms, 30 k-points, bands at 12 k-points): 97 s on 16 vCPUs (Intel Xeon).", "Together these used 4.3 vCPU-hours."]}}